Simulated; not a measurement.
{"formula": "Ba5SrZn6", "space_group": "Cmmm", "property": "Bader charges", "method": {"name": "r²SCAN, with Bader's analysis of the density", "program": "our DFT code", "known_error": "In our tests on over 100 crystals, our DFT code's and VASP's mean charges of an element differed by 0.01 e in the median, and by about 0.3 e at most, in perchlorates, where our DFT code's match a calculation with all the electrons."}, "notes": ["A Bader charge is not an oxidation state: in a salt it's usually smaller, and in an alloy it also counts how the atoms share the space.", "Our own script averages the atoms' charges, and gives any maximum of the density on a bond between two like atoms of a non-metal or metalloid to those atoms.", "Electrons between the atoms, as in an electride, count as an atom's unless the density has a maximum there."], "values": {"mean_charges_e": {"Ba": 1.04, "Sr": 1.25, "Zn": -1.07}, "mean_basin_volumes_Å3": {"Ba": 31.1, "Sr": 23.1, "Zn": 36.5}}, "structure": {"cell": {"a": 5.741, "b": 17.219, "c": 8.046}, "sites": [["Ba", "2a", 0, 0, 0], ["Ba", "4i", 0, 0.3328, 0], ["Ba", "4j", 0, 0.3332, 0.5], ["Sr", "2d", 0, 0, 0.5], ["Zn", "4l", 0, 0.5, 0.2607], ["Zn", "8n", 0, 0.1635, 0.2555]], "relaxed_in": "r²SCAN", "starting_structure": "a calculated one from the Alexandria database"}, "ground_state": {"method": "r²SCAN", "program": "our DFT code", "energy_above_hull_meV_per_atom": 37, "magnetic_order": "none"}, "run_times": {"this_property": ["Our DFT code, r²SCAN single point with Bader charges (12 atoms, 216 k-points): 17 s on 16 vCPUs (Intel Xeon)."]}}